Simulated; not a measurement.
{"formula": "CrRhIr2", "space_group": "Amm2", "property": "relaxed structure and formation energy", "method": {"name": "r²SCAN", "program": "dft", "known_error": "On magnetic metals in our tests, it missed measured formation enthalpies by 0.08 eV per atom and volumes by 2% on average. Its competing phases and elements may have used any of our builds. Put on one zero, their energies agreed within 0.13 meV per atom in nine of ten, but about one magnetic run in fifty ended in another state."}, "notes": ["A learned potential took the relaxation's first steps, and DFT finished it. No distortion of lower symmetry was looked for, except any that an order of spins or orbitals brings, so the crystal may be unstable against one.", "The values with spin–orbit coupling rest on a further run, with no atom moved and the spins started along c. All the others leave it out.", "The hull is built from a list of measured and predicted phases of these elements, in the same method. Most of those were relaxed by a learned potential and then loosely by DFT, which in a few left the potential's cell as it was.", "In our tests the cohesive energies of 22 transition metals missed by 0.4 eV per atom on average, and a compound carries its elements' errors in proportion.", "The states at the Fermi level are averaged over about 0.1 eV.", "A label such as Cr1 counts that element's sites, in the structure's order.", "The formation energy is relative to antiferromagnetic bcc Cr, fcc Rh and fcc Ir.", "r²SCAN puts the magnetic metals Cr, Fe and Co too low in energy beside many of their compounds, so one that has been made can seem unstable, most of all where that element is among its competing phases. In our tests, the formation energies of CoSb, Co₂P, Zr₂Co, HfCo₂, FeGe, FeSi and Cr₃Si lay about 0.1 to 0.2 eV per atom above measured ones, but those of Pt's alloys with Cr or Fe (CrPt₃, FePt, FePt₃ and Fe₃Pt) lay about as far below.", "r²SCAN can give a metal moments that are too large, or that the real one lacks, and can choose the wrong order."], "caution": "Some of these results are doubtful; see the notes after them.", "structure": {"cell": {"a": 4.312, "b": 5.397, "c": 9.368}, "sites": [["Cr", "2a", 0, 0, 0], ["Cr", "2b", 0.5, 0, 0.3348], ["Rh", "4d", 0, 0.2487, 0.2514], ["Ir", "2a", 0, 0, 0.5001], ["Ir", "2b", 0.5, 0, 0.8354], ["Ir", "4e", 0.5, 0.2471, 0.0837]], "relaxed_in": "r²SCAN", "before_relaxation": {"source": "a calculated one from the Open Quantum Materials Database", "space_group": "Amm2", "cell": {"a": 4.301, "b": 5.415, "c": 9.4}, "sites": [["Cr", "2a", 0, 0, 0], ["Cr", "2b", 0.5, 0, 0.334], ["Rh", "4d", 0, 0.247, 0.2513], ["Ir", "2a", 0, 0, 0.4982], ["Ir", "2b", 0.5, 0, 0.8355], ["Ir", "4e", 0.5, 0.2468, 0.0831]]}}, "values": {"formation_energy_eV_per_atom": -0.184, "energy_above_hull_meV_per_atom": 34, "cohesive_energy_eV_per_atom": 5.98, "band_gap_eV": 0.0, "states_at_fermi_level_per_eV_per_atom": 0.85, "unenhanced_sommerfeld_coefficient_mJ_per_K2_per_mol_of_atoms": 2.0, "density_g_per_cm3": 16.43, "volume_Å3_per_atom": 13.63, "magnetic_order": "ferrimagnetic", "kind_of_order_is_decided_in_this_method": true, "net_moment_μB_per_formula_unit": 0.58, "formation_energy_with_spin_orbit_eV_per_atom": -0.188, "band_gap_with_spin_orbit_eV": 0.0, "states_at_fermi_level_with_spin_orbit_per_eV_per_atom": 0.86, "dimensions_of_bonding": 3, "is_polar": true, "nearest_neighbours_Å": {"Cr–Ir": 2.65, "Cr–Rh": 2.66}, "neighbours": {"Cr1": "8 Ir (6 at 2.65 and 2 at 2.70 Å) and 4 Rh (2 at 2.69 and 2 at 2.71 Å) [anticuboctahedron]", "Cr2": "8 Ir (2 at 2.65 and 6 at 2.70 Å) and 4 Rh at 2.66 Å [anticuboctahedron]", "Rh": "4 Cr (2 at 2.66, 1 at 2.69 and 1 at 2.71 Å), 6 Ir (4 at 2.67, 1 at 2.69 and 1 at 2.72 Å) and 2 Rh at 2.68 and 2.71 Å [anticuboctahedron]", "Ir1": "4 Cr (2 at 2.65 and 2 at 2.70 Å), 4 Ir at 2.67 Å and 4 Rh (2 at 2.69 and 2 at 2.72 Å) [anticuboctahedron]", "Ir2": "4 Cr (2 at 2.65 and 2 at 2.70 Å), 4 Rh at 2.67 Å and 4 Ir (2 at 2.68 and 2 at 2.72 Å) [anticuboctahedron]", "Ir3": "4 Cr (2 at 2.65 and 2 at 2.70 Å), 6 Ir at 2.67 to 2.73 Å and 2 Rh at 2.67 Å [anticuboctahedron]"}, "shortest_distances_of_other_pairs_Å": {"Cr–Cr": 3.78}, "lowest_mixture_of_other_formulas": [{"formula": "CrIr3", "space_group": "Pm-3m", "share_of_atoms": 0.667, "formation_energy_eV_per_atom": -0.249, "structure_is_from": "the Materials Project"}, {"formula": "CrRh3", "space_group": "Pm-3m", "share_of_atoms": 0.333, "formation_energy_eV_per_atom": -0.155, "structure_is_from": "the Materials Project"}], "energy_above_that_mixture_meV_per_atom": 34}, "notes_on_the_results": {"notes": ["Another structure of this formula, one from our own calculations in space group Ama2, is level with the crystal, and has nearly the same volume.", "In its magnetic order, a distortion shifts atoms by up to 0.01 Å, which is averaged out in the structure that is given."]}, "run_times": {"relaxation_and_ground_state": ["The learned potential PET-OMat, first guess at the structure, which DFT may not use (8 atoms): 8 s on 4 vCPUs (AMD EPYC).", "r²SCAN single point, 2 runs (8 atoms, spin-polarised): 37 s (96 k-points) and 61 s (300 k-points, light settings) on 4 vCPUs (AMD EPYC).", "r²SCAN relaxation, 4 runs (spin-polarised): from 18 s (8 atoms, 360 k-points, 5 steps) to 2.4 min (32 atoms, 90 k-points, 5 steps) on 16 vCPUs (AMD EPYC), summing to 3.8 min.", "r²SCAN single point, 7 runs (8 atoms, light settings): from 11 s (300 k-points) to 28 s (300 k-points, spin-polarised) on 4 vCPUs (AMD EPYC), summing to 2.5 min.", "r²SCAN single point, 16 runs (spin-polarised): from 12 s (16 atoms, 150 k-points, light settings) to 1.7 min (32 atoms, 240 k-points) on 16 vCPUs (AMD EPYC), summing to 9.7 min.", "r²SCAN single point with band energies (16 atoms, 450 k-points, bands at 320 k-points, spin-polarised): 2.4 min on 16 vCPUs (AMD EPYC).", "r²SCAN single point with density of states (16 atoms, 108 k-points, 864-point k-mesh for the density of states, spin-polarised): 59 s on 16 vCPUs (AMD EPYC).", "r²SCAN+SOC single point with density of states (16 atoms, 108 k-points, 864-point k-mesh for the density of states): 3.9 min on 16 vCPUs (AMD EPYC).", "Together these used 5.8 vCPU-hours."]}}